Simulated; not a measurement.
{"series": "CH3N(CH2)CH3* → CH3N(CH2)CH2* + H*, on the clean faces of conductors", "what_changes": "the face", "about": "These values are gathered from the members' own records, and the series may have further members that aren't given here. A pair of members is compared in the methods that have both. The methods disagree on it if two put it in opposite orders, each by more than any stated margin, and it's otherwise too close to tell if one is within that margin. Signs are counted likewise. A percentage is null where the mean size is within the margin. Agreement between methods doesn't show that they're right.", "quantities": [{"quantity": "the reaction's energy, in eV", "methods_and_checks": ["Plane-wave PAW DFT. rev-vdW-DF2 made the structures and vibrations, from starts that learned potentials proposed, and r²SCAN+rVV10, optB88-vdW and RPBE are single points on those structures. optB88-vdW is close kin to rev-vdW-DF2, so their agreement shows little, and RPBE has no dispersion, so it binds large fragments too weakly. A star marks what is adsorbed. Each fragment is alone in its cell on a clean face, where a film that grows is crowded and rough. Energies are electronic, with no zero-point energy unless they say so. Against 9 binding energies of H, O and small molecules on Ru, Rh and Ir, derived from measurements, the mean absolute error was 0.33 eV (29% of the mean size) in rev-vdW-DF2, 0.49 (43%) in r²SCAN+rVV10, 0.33 (29%) in optB88-vdW and 0.29 (25%) in RPBE. In rev-vdW-DF2, all of them were too strong. RPBE's error is mostly that of NH₃ and two alkanes, which it binds too weakly or not at all. In rev-vdW-DF2, 7 differences between them of over 0.2 eV (0.61 on average) were 25% off, and 100% had the right sign. So rev-vdW-DF2 missed our pass mark (0.2 eV and 25%, with differences under 50% off and 85% right in sign). Trends between faces are barely tested. No measured case had a halogen, a precursor or a large ligand, or was on Mo or a compound."], "members": [{"member": "Al₃Sc(111)", "rev-vdW-DF2": -0.12, "r²SCAN+rVV10": -0.16, "optB88-vdW": -0.11, "RPBE": 0.07}, {"member": "IrAl(110)", "rev-vdW-DF2": -0.5, "r²SCAN+rVV10": -0.61, "optB88-vdW": -0.39, "RPBE": -0.35}, {"member": "Mo(110)", "rev-vdW-DF2": -0.5, "r²SCAN+rVV10": -0.59, "optB88-vdW": -0.4, "RPBE": -0.33}, {"member": "Ni(111)", "rev-vdW-DF2": -0.02, "r²SCAN+rVV10": 0.03, "optB88-vdW": 0.05, "RPBE": 0.18}, {"member": "NiAl(100)", "rev-vdW-DF2": -0.65, "r²SCAN+rVV10": -0.7, "optB88-vdW": -0.71, "RPBE": -0.51}, {"member": "Ni₂Al₃(10-11)", "rev-vdW-DF2": -0.43, "r²SCAN+rVV10": -0.45, "optB88-vdW": -0.51, "RPBE": -0.36}, {"member": "Pt(111)", "rev-vdW-DF2": -0.15, "r²SCAN+rVV10": -0.28, "optB88-vdW": -0.02, "RPBE": 0.02}, {"member": "RhAl(110)", "rev-vdW-DF2": -0.05, "r²SCAN+rVV10": -0.1, "optB88-vdW": 0.06, "RPBE": 0.12}, {"member": "RuAl(100)", "rev-vdW-DF2": 0.14, "r²SCAN+rVV10": 0.37, "optB88-vdW": 0.04, "RPBE": 0.14}, {"member": "η₂-CuAl(001)", "rev-vdW-DF2": 0.01, "r²SCAN+rVV10": 0.1, "optB88-vdW": -0.1, "RPBE": 0.1}, {"member": "θ-CuAl₂(101)", "rev-vdW-DF2": 0.46, "r²SCAN+rVV10": 0.5, "optB88-vdW": 0.47, "RPBE": 0.52}], "agreement": {"margin": 0.05, "all methods but RPBE": {"on_each_member's_sign": {"agree": 6, "disagree": 2, "too_close_to_tell": 3}, "on_each_pair's_order": {"agree": 44, "disagree": 6, "too_close_to_tell": 5}}, "all methods": {"on_each_member's_sign": {"agree": 5, "disagree": 3, "too_close_to_tell": 3}, "on_each_pair's_order": {"agree": 42, "disagree": 6, "too_close_to_tell": 7}}, "r²SCAN+rVV10 against rev-vdW-DF2": {"on_each_member's_sign": {"agree": 8, "disagree": 0, "too_close_to_tell": 3}, "on_each_pair's_order": {"agree": 51, "disagree": 0, "too_close_to_tell": 4}, "mean_difference": -0.00727, "mean_absolute_difference_as_percent_of_the_mean_size": 29.7, "mean_absolute_difference_in_changes_between_members_as_percent_of_their_mean_size": 30.6}, "optB88-vdW against rev-vdW-DF2": {"on_each_member's_sign": {"agree": 6, "disagree": 0, "too_close_to_tell": 5}, "on_each_pair's_order": {"agree": 44, "disagree": 4, "too_close_to_tell": 7}, "mean_difference": 0.0173, "mean_absolute_difference_as_percent_of_the_mean_size": 29.4, "mean_absolute_difference_in_changes_between_members_as_percent_of_their_mean_size": 28.3}, "RPBE against rev-vdW-DF2": {"on_each_member's_sign": {"agree": 6, "disagree": 1, "too_close_to_tell": 4}, "on_each_pair's_order": {"agree": 43, "disagree": 0, "too_close_to_tell": 12}, "mean_difference": 0.128, "mean_absolute_difference_as_percent_of_the_mean_size": 46.5, "mean_absolute_difference_in_changes_between_members_as_percent_of_their_mean_size": 19.0}}}, {"quantity": "the barrier, as the rise from the reactants to the highest of them, the top and the products, in eV", "methods_and_checks": ["Plane-wave PAW DFT. rev-vdW-DF2 made the structures and vibrations, from starts that learned potentials proposed, and r²SCAN+rVV10, optB88-vdW and RPBE are single points on those structures. optB88-vdW is close kin to rev-vdW-DF2, so their agreement shows little, and RPBE has no dispersion, so it binds large fragments too weakly. A star marks what is adsorbed. Each fragment is alone in its cell on a clean face, where a film that grows is crowded and rough. Energies are electronic, with no zero-point energy unless they say so. Against 15 barriers of small molecules on Ru, Rh, Ir and NiAl, derived from measurements (three are those of functionals that match molecular beams, one of them RPBE), the mean absolute error was 0.41 eV (46% of the mean size) in rev-vdW-DF2, 0.50 (55%) in r²SCAN+rVV10, 0.35 (39%) in optB88-vdW and 0.16 (18%) in RPBE. On average rev-vdW-DF2 put the 7 from the gas 0.56 eV (77%) too low, the 5 splittings on the surface 0.29 eV (31%) too low and the 3 recombinations 0.28 eV (22%) too high. In rev-vdW-DF2, 29 differences between them of over 0.2 eV (0.87 on average) were 58% off, and 86% had the right sign. So rev-vdW-DF2 missed our pass mark (0.2 eV and 25%, with differences under 50% off and 85% right in sign). RPBE met it. Trends between faces are barely tested. No measured case had a halogen, a precursor or a large ligand, or was on Mo or a silicide."], "members": [{"member": "Al₃Sc(111)", "rev-vdW-DF2": 1.24, "r²SCAN+rVV10": 1.36, "optB88-vdW": 1.29, "RPBE": 1.41}, {"member": "IrAl(110)", "rev-vdW-DF2": 0.53, "r²SCAN+rVV10": 0.43, "optB88-vdW": 0.67, "RPBE": 0.67}, {"member": "Mo(110)", "rev-vdW-DF2": 0.63, "r²SCAN+rVV10": 0.65, "optB88-vdW": 0.72, "RPBE": 0.73}, {"member": "Ni(111)", "rev-vdW-DF2": 0.81, "r²SCAN+rVV10": 0.78, "optB88-vdW": 0.9, "RPBE": 0.97}, {"member": "NiAl(100)", "rev-vdW-DF2": 1.08, "r²SCAN+rVV10": 1.12, "optB88-vdW": 1.14, "RPBE": 1.24}, {"member": "Ni₂Al₃(10-11)", "rev-vdW-DF2": 1.38, "r²SCAN+rVV10": 1.44, "optB88-vdW": 1.42, "RPBE": 1.49}, {"member": "Pt(111)", "rev-vdW-DF2": 0.69, "r²SCAN+rVV10": 0.77, "optB88-vdW": 0.7, "RPBE": 0.58}, {"member": "RhAl(110)", "rev-vdW-DF2": 0.74, "r²SCAN+rVV10": 0.7, "optB88-vdW": 0.87, "RPBE": 0.89}, {"member": "RuAl(100)", "rev-vdW-DF2": 1.36, "r²SCAN+rVV10": 1.4, "optB88-vdW": 1.44, "RPBE": 1.47}, {"member": "η₂-CuAl(001)", "rev-vdW-DF2": 1.44, "r²SCAN+rVV10": 1.49, "optB88-vdW": 1.49, "RPBE": 1.55}, {"member": "θ-CuAl₂(101)", "rev-vdW-DF2": 1.11, "r²SCAN+rVV10": 1.12, "optB88-vdW": 1.17, "RPBE": 0.97}], "agreement": {"margin": 0.05, "all methods but RPBE": {"on_each_member's_sign": {"agree": 11, "disagree": 0}, "on_each_pair's_order": {"agree": 43, "disagree": 1, "too_close_to_tell": 11}}, "all methods": {"on_each_member's_sign": {"agree": 11, "disagree": 0}, "on_each_pair's_order": {"agree": 42, "disagree": 3, "too_close_to_tell": 10}}, "r²SCAN+rVV10 against rev-vdW-DF2": {"on_each_member's_sign": {"agree": 11, "disagree": 0}, "on_each_pair's_order": {"agree": 48, "disagree": 0, "too_close_to_tell": 7}, "mean_difference": 0.0227, "mean_absolute_difference_as_percent_of_the_mean_size": 5.4, "mean_absolute_difference_in_changes_between_members_as_percent_of_their_mean_size": 18.0}, "optB88-vdW against rev-vdW-DF2": {"on_each_member's_sign": {"agree": 11, "disagree": 0}, "on_each_pair's_order": {"agree": 47, "disagree": 0, "too_close_to_tell": 8}, "mean_difference": 0.0727, "mean_absolute_difference_as_percent_of_the_mean_size": 7.3, "mean_absolute_difference_in_changes_between_members_as_percent_of_their_mean_size": 11.3}, "RPBE against rev-vdW-DF2": {"on_each_member's_sign": {"agree": 11, "disagree": 0}, "on_each_pair's_order": {"agree": 49, "disagree": 2, "too_close_to_tell": 4}, "mean_difference": 0.0873, "mean_absolute_difference_as_percent_of_the_mean_size": 13.3, "mean_absolute_difference_in_changes_between_members_as_percent_of_their_mean_size": 26.9}}}]}